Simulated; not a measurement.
{"material": "amorphous Tm₂O₃ on monolayer WSe₂", "family": "amorphous insulators on monolayer channels", "design": {"channel": "WSe2", "host": "Tm", "guest": null, "share": 0.4, "nitrogen": 0}, "what": "one periodic stack of amorphous Tm₂O₃ and monolayer WSe₂, with two interfaces", "formula": "Tm46W12H8O73Se24", "method": "A stack is periodic, with one perfect trigonal prismatic sheet of 12 formula units between the two faces of a film of the insulator. The film was melted and quenched alone by the learned potential PET-MAD, with every mass set to 25 u, and four hydrogens on each face, which extra anions balance (two H₂O in an oxide). Restraints kept it within 21 Å, the anions apart, and each hydrogen on an anion near its face. That potential, with D3's dispersion, laid the sheet on the film and set the stack's height. Then r²SCAN+rVV10 relaxed its atoms for up to about eight steps at Γ, and r²SCAN at one other k-point lined up the sheet and the film's middle by the potentials at their atoms. The insulator's edges are medians over 6 cells of the glass alone, which PET-MAD quenched and r²SCAN relaxed. They are from PBE0 with 1/ε∞ of exact exchange, in one snapshot of PET-MAD's zero-point and 300 K vibrations. The sheet is cut from the 2H crystal, as r²SCAN+rVV10 relaxes that. Its edges are the free sheet's in HSE06, each moved as spin–orbit coupling moves r²SCAN's. The code is our DFT code, but for the crystal, the spin–orbit shifts and the glass's ε∞, which are VASP's.", "check_against_measurements": {"summary": "This method failed its check, against 20 barriers for holes by photoemission on MoS₂ and WS₂ of one or more layers. A change of insulator was 1.31 eV off (root mean square), where 0.5 was allowed and predicting no change gives 1.28. The values were 1.0 eV off, and the worst, one each of TiO₂ and ZnO, 2.5 eV. Three changes of channel on silica were 0.95 eV off, against 0.57. Six conduction edges by internal photoemission were from 0.4 eV too low to 1.4 eV too high. These figures are from before hydrogen was tethered to the anions in the melt. The channel's gap, which the barrier for electrons subtracts, is unchecked, as are the density, the permittivity and the bonds.", "properties": {}}, "known_limit": "Where our DFT code holds a lanthanide's 4f shell in the core, it uses pslibrary's PAW files with an added f projector. That projector was set by agreement with VASP, so a repeat in VASP isn't wholly independent.", "caveats": ["The barriers rest on the dipoles of the film's faces, which the potential and the assumed amount of hydrogen set, and the standard errors leave that out. The potential feels no long-range field, and nothing keeps a film unpolarised. So a stack's barriers are for the film's middle, between faces whose own can differ by 2 eV. An insulator that is grown on a sheet may meet it quite differently, and its screening of the sheet's gap isn't included.", "A stack has a gap if r²SCAN gives it over 0.3 eV at its one k-point. The others are averaged in, and the mean is unsound if they are the majority.", "The learned potential treated Tm as Lu. DFT has Tm with its 4f shell in the core, so the edges leave out any 4f levels.", "By our own rule, a cell is partly crystallised if its cations' strongest Bragg peak is over half a perfect crystal's. Glassy ones have 0.15 to 0.4 of it, and some lie between.", "The hybrid's gaps of these glasses can miss those of real films by about 2 eV either way. Silica's is 9.9 eV against a measured 8.9 (Afanas'ev and Stesmans, 2000).", "The quick quench leaves defects in some films, such as molecules of water, or silicon with under four anions."], "this_stack": {"electron_barrier_ev": 2.082, "hole_barrier_ev": 1.812, "r2scan_gap_at_one_k_point_ev": 2.213}, "mean_of_all_stacks": {"electron_barrier_ev": 2.587, "hole_barrier_ev": 1.307, "percent_with_a_gap": 100.0}, "partly_crystallised": false, "strongest_bragg_peak_of_the_cations": 0.404, "closest_pair_across_without_hydrogen": {"atoms": "Se–O", "angstrom": 2.88}, "hydrogens_on_no_anion": 0, "oxygens_with_two_or_more_hydrogens": 0, "quench_ps": 15.9, "structure_from_learned_potential": {"lattice_angstrom": [[11.424, 0.0, 0.0], [-5.712, 9.894, 0.0], [0.0, 0.0, 22.384]], "sites_fractional": [["W", 0.1547, 0.6295, 0.0619], ["Se", 0.8209, 0.2978, 0.9866], ["Se", 0.8194, 0.2965, 0.1361], ["W", 0.3214, 0.9642, 0.0613], ["Se", 0.9887, 0.6298, 0.9882], ["Se", 0.9878, 0.6299, 0.1363], ["W", 0.1535, 0.1315, 0.0604], ["Se", 0.8209, 0.7969, 0.9881], ["Se", 0.8191, 0.7962, 0.1359], ["W", 0.3179, 0.4627, 0.0614], ["Se", 0.9865, 0.1309, 0.9867], ["Se", 0.9877, 0.1318, 0.1348], ["W", 0.4858, 0.796, 0.0615], ["Se", 0.1536, 0.4639, 0.9867], ["Se", 0.1531, 0.4631, 0.1366], ["W", 0.488, 0.2971, 0.0602], ["Se", 0.153, 0.9623, 0.9868], ["Se", 0.1545, 0.9658, 0.1349], ["W", 0.6532, 0.6295, 0.0613], ["Se", 0.3204, 0.2977, 0.9861], ["Se", 0.3223, 0.2977, 0.1337], ["W", 0.8214, 0.9644, 0.0617], ["Se", 0.4842, 0.6282, 0.9883], ["Se", 0.486, 0.6285, 0.1351], ["W", 0.6534, 0.1316, 0.061], ["Se", 0.3202, 0.7965, 0.9872], ["Se", 0.3214, 0.7978, 0.1357], ["W", 0.821, 0.4634, 0.0616], ["Se", 0.4867, 0.1299, 0.9864], ["Se", 0.4869, 0.1309, 0.1353], ["W", 0.9871, 0.7962, 0.0623], ["Se", 0.6556, 0.465, 0.9865], ["Se", 0.6533, 0.4633, 0.1347], ["W", 0.9873, 0.2983, 0.0613], ["Se", 0.6537, 0.9625, 0.9877], ["Se", 0.654, 0.965, 0.135], ["Tm", 0.6405, 0.972, 0.6546], ["O", 0.9343, 0.5295, 0.4949], ["O", 0.454, 0.3357, 0.8277], ["Tm", 0.3941, 0.9885, 0.7219], ["Tm", 0.9098, 0.5292, 0.8126], ["O", 0.0918, 0.7355, 0.3844], ["Tm", 0.0654, 0.3594, 0.7788], ["Tm", 0.6659, 0.5392, 0.5523], ["O", 0.8852, 0.2605, 0.4696], ["O", 0.4939, 0.5214, 0.739], ["Tm", 0.6733, 0.7184, 0.7067], ["O", 0.2141, 0.5144, 0.7119], ["Tm", 0.3643, 0.4853, 0.6583], ["O", 0.1752, 0.1111, 0.4674], ["O", 0.4398, 0.8623, 0.5055], ["O", 0.6951, 0.8306, 0.3538], ["Tm", 0.0839, 0.4678, 0.5178], ["O", 0.8851, 0.1674, 0.7997], ["O", 0.8292, 0.7085, 0.5991], ["O", 0.4158, 0.6501, 0.4455], ["O", 0.1468, 0.5219, 0.4247], ["O", 0.0025, 0.7786, 0.2691], ["O", 0.4822, 0.0241, 0.6282], ["O", 0.8148, 0.4047, 0.3818], ["Tm", 0.697, 0.2768, 0.3071], ["O", 0.0872, 0.1924, 0.7221], ["O", 0.9817, 0.5929, 0.6299], ["O", 0.6298, 0.276, 0.6942], ["O", 0.9074, 0.3973, 0.7397], ["O", 0.1674, 0.3428, 0.5007], ["O", 0.5472, 0.785, 0.2605], ["O", 0.7264, 0.8492, 0.7791], ["O", 0.85, 0.2, 0.3171], ["O", 0.5427, 0.2287, 0.3731], ["Tm", 0.1765, 0.6102, 0.6371], ["Tm", 0.636, 0.0132, 0.4762], ["Tm", 0.1045, 0.9292, 0.4184], ["O", 0.6202, 0.078, 0.8536], ["O", 0.3363, 0.1462, 0.7114], ["Tm", 0.4779, 0.7172, 0.545], ["O", 0.1223, 0.8768, 0.6082], ["O", 0.6079, 0.6991, 0.8727], ["O", 0.3252, 0.1218, 0.5722], ["O", 0.6599, 0.936, 0.5635], ["Tm", 0.743, 0.3377, 0.4802], ["O", 0.7149, 0.3771, 0.5736], ["O", 0.0018, 0.0798, 0.5697], ["Tm", 0.2963, 0.2826, 0.54], ["Tm", 0.8169, 0.8882, 0.5687], ["O", 0.4081, 0.705, 0.814], ["Tm", 0.1388, 0.706, 0.2951], ["Tm", 0.5714, 0.441, 0.375], ["O", 0.2853, 0.8971, 0.8023], ["O", 0.9287, 0.7815, 0.4713], ["O", 0.6381, 0.4197, 0.2815], ["O", 0.9994, 0.9647, 0.3441], ["Tm", 0.1617, 0.9851, 0.274], ["Tm", 0.0923, 0.8705, 0.8123], ["O", 0.0552, 0.4854, 0.2917], ["Tm", 0.8321, 0.7984, 0.2921], ["O", 0.2752, 0.0403, 0.3574], ["Tm", 0.2731, 0.7423, 0.4408], ["Tm", 0.0056, 0.1407, 0.3047], ["Tm", 0.4793, 0.7092, 0.351], ["O", 0.3254, 0.7637, 0.346], ["O", 0.5576, 0.1524, 0.4995], ["Tm", 0.8408, 0.3805, 0.6496], ["Tm", 0.7285, 0.201, 0.771], ["O", 0.767, 0.5964, 0.7225], ["Tm", 0.3202, 0.9248, 0.5615], ["O", 0.707, 0.3625, 0.8162], ["O", 0.2647, 0.9277, 0.4686], ["O", 0.8139, 0.9671, 0.469], ["Tm", 0.6912, 0.9889, 0.2969], ["Tm", 0.0074, 0.1478, 0.4725], ["Tm", 0.7458, 0.7723, 0.4348], ["O", 0.5834, 0.0871, 0.2688], ["Tm", 0.43, 0.536, 0.8279], ["Tm", 0.4227, 0.9861, 0.3288], ["O", 0.2866, 0.791, 0.6852], ["O", 0.5746, 0.9864, 0.7454], ["O", 0.2964, 0.5537, 0.5822], ["O", 0.2783, 0.8979, 0.2585], ["O", 0.6474, 0.7025, 0.5179], ["O", 0.6877, 0.4935, 0.4616], ["O", 0.4338, 0.5049, 0.3478], ["O", 0.0824, 0.0466, 0.8303], ["Tm", 0.5249, 0.227, 0.6098], ["Tm", 0.9769, 0.3637, 0.379], ["O", 0.5721, 0.9682, 0.3841], ["Tm", 0.0007, 0.7099, 0.5487], ["O", 0.1842, 0.6946, 0.5409], ["O", 0.0892, 0.259, 0.3838], ["Tm", 0.2855, 0.4305, 0.4184], ["Tm", 0.3903, 0.1463, 0.4431], ["Tm", 0.5902, 0.8805, 0.829], ["O", 0.4116, 0.3472, 0.4518], ["O", 0.4842, 0.41, 0.5966], ["O", 0.2356, 0.3692, 0.8224], ["Tm", 0.6035, 0.4063, 0.7509], ["O", 0.1833, 0.1842, 0.2578], ["O", 0.0136, 0.3877, 0.6051], ["Tm", 0.8933, 0.6048, 0.413], ["O", 0.2207, 0.2821, 0.6268], ["O", 0.042, 0.6935, 0.7581], ["O", 0.9194, 0.7079, 0.859], ["O", 0.5333, 0.7102, 0.6427], ["O", 0.7591, 0.6441, 0.3631], ["Tm", 0.1706, 0.0701, 0.6488], ["Tm", 0.2447, 0.2054, 0.7878], ["O", 0.8007, 0.1722, 0.6647], ["O", 0.0866, 0.5253, 0.8317], ["Tm", 0.0005, 0.21, 0.6368], ["Tm", 0.2328, 0.6887, 0.7754], ["O", 0.8137, 0.9265, 0.6655], ["Tm", 0.9236, 0.017, 0.7653], ["Tm", 0.9613, 0.7358, 0.6816], ["O", 0.853, 0.9794, 0.2548], ["O", 0.0467, 0.928, 0.7243], ["H", 0.6096, 0.4393, 0.2443], ["H", 0.0365, 0.4387, 0.254], ["H", 0.5, 0.7597, 0.2232], ["H", 0.2453, 0.2544, 0.2314], ["H", 0.6988, 0.717, 0.8665], ["H", 0.8925, 0.7153, 0.8989], ["H", 0.6454, 0.1291, 0.8899], ["H", 0.5071, 0.3126, 0.8536]]}, "structure_after_r2scan": {"lattice_angstrom": [[11.424, 0.0, 0.0], [-5.712, 9.894, 0.0], [0.0, 0.0, 22.384]], "sites_fractional": [["W", 0.1396, 0.6027, 0.057], ["Se", 0.8068, 0.2718, 0.9817], ["Se", 0.8053, 0.2694, 0.1309], ["W", 0.3071, 0.9374, 0.0563], ["Se", 0.9741, 0.6036, 0.9829], ["Se", 0.9733, 0.6027, 0.1324], ["W", 0.139, 0.1046, 0.0549], ["Se", 0.8063, 0.7704, 0.9843], ["Se", 0.8049, 0.7701, 0.1322], ["W", 0.3047, 0.4361, 0.0563], ["Se", 0.972, 0.1038, 0.9803], ["Se", 0.9749, 0.1054, 0.1306], ["W", 0.4723, 0.7694, 0.0565], ["Se", 0.1391, 0.4372, 0.9811], ["Se", 0.1386, 0.4352, 0.1315], ["W", 0.4728, 0.2693, 0.0547], ["Se", 0.138, 0.9346, 0.9818], ["Se", 0.141, 0.9402, 0.1304], ["W", 0.6377, 0.6029, 0.0567], ["Se", 0.3055, 0.2707, 0.9802], ["Se", 0.3077, 0.2699, 0.1291], ["W", 0.8076, 0.9388, 0.0569], ["Se", 0.4702, 0.6012, 0.9823], ["Se", 0.4711, 0.6025, 0.1315], ["W", 0.6382, 0.1038, 0.0557], ["Se", 0.3056, 0.7693, 0.9817], ["Se", 0.3067, 0.7707, 0.1312], ["W", 0.8069, 0.4377, 0.0568], ["Se", 0.4713, 0.1021, 0.9803], ["Se", 0.4727, 0.1042, 0.1308], ["W", 0.9728, 0.7692, 0.0581], ["Se", 0.6411, 0.4388, 0.9812], ["Se", 0.6376, 0.4352, 0.13], ["W", 0.973, 0.27, 0.0559], ["Se", 0.6395, 0.9358, 0.982], ["Se", 0.6403, 0.9388, 0.1306], ["Tm", 0.6457, 0.9741, 0.6561], ["O", 0.9382, 0.5364, 0.4984], ["O", 0.4639, 0.3484, 0.8332], ["Tm", 0.4005, 0.9955, 0.7251], ["Tm", 0.9068, 0.5332, 0.812], ["O", 0.0925, 0.744, 0.3855], ["Tm", 0.0721, 0.3656, 0.7826], ["Tm", 0.6674, 0.5451, 0.5546], ["O", 0.8849, 0.2642, 0.4689], ["O", 0.5065, 0.5328, 0.7388], ["Tm", 0.6905, 0.7204, 0.7009], ["O", 0.2225, 0.5227, 0.7166], ["Tm", 0.369, 0.4894, 0.6604], ["O", 0.1801, 0.1204, 0.4664], ["O", 0.4435, 0.8698, 0.5063], ["O", 0.6866, 0.8253, 0.3459], ["Tm", 0.0901, 0.4763, 0.5217], ["O", 0.8913, 0.17, 0.8012], ["O", 0.825, 0.7126, 0.6078], ["O", 0.4278, 0.6619, 0.442], ["O", 0.1516, 0.53, 0.4269], ["O", 0.0097, 0.7865, 0.265], ["O", 0.4844, 0.0251, 0.6299], ["O", 0.8171, 0.4125, 0.3837], ["Tm", 0.7044, 0.2903, 0.307], ["O", 0.0974, 0.1976, 0.7261], ["O", 0.9886, 0.6007, 0.633], ["O", 0.6352, 0.2764, 0.6947], ["O", 0.9139, 0.4013, 0.7424], ["O", 0.1715, 0.3509, 0.5002], ["O", 0.5128, 0.8158, 0.2587], ["O", 0.7307, 0.8474, 0.7751], ["O", 0.8564, 0.2097, 0.3154], ["O", 0.5448, 0.2373, 0.372], ["Tm", 0.1824, 0.6165, 0.6415], ["Tm", 0.6404, 0.0215, 0.4766], ["Tm", 0.1046, 0.9357, 0.4187], ["O", 0.6289, 0.0819, 0.8559], ["O", 0.3526, 0.1646, 0.7163], ["Tm", 0.4839, 0.7254, 0.5461], ["O", 0.1239, 0.8848, 0.612], ["O", 0.6263, 0.7123, 0.8749], ["O", 0.3266, 0.1271, 0.5761], ["O", 0.6672, 0.9429, 0.5637], ["Tm", 0.7463, 0.3447, 0.4823], ["O", 0.7204, 0.3866, 0.5757], ["O", 0.0054, 0.0934, 0.5657], ["Tm", 0.2948, 0.2855, 0.5417], ["Tm", 0.8269, 0.8961, 0.5676], ["O", 0.4145, 0.7126, 0.8215], ["Tm", 0.1413, 0.713, 0.2967], ["Tm", 0.5764, 0.4487, 0.376], ["O", 0.2959, 0.9076, 0.8073], ["O", 0.9264, 0.7899, 0.4751], ["O", 0.6511, 0.4393, 0.2801], ["O", 0.0005, 0.9678, 0.3425], ["Tm", 0.1683, 0.9924, 0.2714], ["Tm", 0.1014, 0.8775, 0.8201], ["O", 0.0525, 0.4929, 0.2919], ["Tm", 0.8378, 0.8006, 0.2911], ["O", 0.2765, 0.0446, 0.3559], ["Tm", 0.2772, 0.751, 0.4419], ["Tm", 0.0089, 0.1458, 0.3038], ["Tm", 0.4735, 0.7112, 0.3456], ["O", 0.3236, 0.7717, 0.3481], ["O", 0.558, 0.1599, 0.5024], ["Tm", 0.846, 0.3882, 0.6526], ["Tm", 0.7343, 0.2038, 0.7715], ["O", 0.7791, 0.5922, 0.7274], ["Tm", 0.3223, 0.9318, 0.5627], ["O", 0.7045, 0.36, 0.8169], ["O", 0.268, 0.9366, 0.4688], ["O", 0.8133, 0.974, 0.4653], ["Tm", 0.6938, 0.9972, 0.2958], ["Tm", 0.0088, 0.1554, 0.4719], ["Tm", 0.7376, 0.7768, 0.4333], ["O", 0.5905, 0.1028, 0.2678], ["Tm", 0.4437, 0.5459, 0.8287], ["Tm", 0.4287, 0.9943, 0.3275], ["O", 0.2855, 0.7964, 0.6908], ["O", 0.579, 0.9886, 0.7469], ["O", 0.3012, 0.5608, 0.5843], ["O", 0.2852, 0.9036, 0.2563], ["O", 0.6531, 0.7104, 0.5192], ["O", 0.6903, 0.4998, 0.4631], ["O", 0.4338, 0.5061, 0.3448], ["O", 0.0873, 0.0533, 0.8366], ["Tm", 0.5304, 0.23, 0.6098], ["Tm", 0.9806, 0.3715, 0.3805], ["O", 0.5788, 0.9778, 0.3836], ["Tm", 0.002, 0.716, 0.553], ["O", 0.1871, 0.7034, 0.5444], ["O", 0.0943, 0.2674, 0.3822], ["Tm", 0.2904, 0.4385, 0.4188], ["Tm", 0.3925, 0.1533, 0.4429], ["Tm", 0.6002, 0.8868, 0.8287], ["O", 0.4166, 0.3563, 0.453], ["O", 0.4863, 0.4155, 0.5989], ["O", 0.2469, 0.3798, 0.8254], ["Tm", 0.6009, 0.403, 0.7506], ["O", 0.1893, 0.1948, 0.2548], ["O", 0.0172, 0.3906, 0.6085], ["Tm", 0.8962, 0.6129, 0.417], ["O", 0.2223, 0.2873, 0.6291], ["O", 0.0526, 0.7036, 0.7642], ["O", 0.9193, 0.7119, 0.8609], ["O", 0.5433, 0.7194, 0.643], ["O", 0.7655, 0.6529, 0.3645], ["Tm", 0.1825, 0.0831, 0.6554], ["Tm", 0.2527, 0.2115, 0.7941], ["O", 0.8021, 0.177, 0.6682], ["O", 0.0858, 0.5294, 0.8354], ["Tm", 0.9986, 0.2078, 0.6395], ["Tm", 0.2393, 0.6948, 0.7814], ["O", 0.8339, 0.946, 0.6646], ["Tm", 0.9313, 0.0204, 0.7678], ["Tm", 0.9778, 0.7461, 0.687], ["O", 0.8541, 0.9815, 0.2529], ["O", 0.0643, 0.9396, 0.7309], ["H", 0.6005, 0.4364, 0.2453], ["H", 0.0296, 0.4396, 0.256], ["H", 0.4505, 0.8255, 0.2328], ["H", 0.2714, 0.2809, 0.2577], ["H", 0.7099, 0.7319, 0.8558], ["H", 0.8711, 0.7183, 0.8948], ["H", 0.6542, 0.1408, 0.8898], ["H", 0.5276, 0.3293, 0.8537]]}, "definitions": "The barrier for holes is the channel's valence edge less the insulator's, and that for electrons is the insulator's conduction edge less the channel's. By our own rule, the glass's valence edge passes over one filled level for every 20 anions, which in oxides usually puts it 0.2 to 0.7 eV under the highest, and with nitrogen can put it further. Its conduction edge passes over up to as many empty levels that are spread over fewer than ten atoms.", "run_times": ["r²SCAN and HSE06 on the channel in our DFT code, 2 runs (3 to 12 atoms): 24 to 45 s each on 16 vCPUs (AMD EPYC, Intel Xeon).", "melt, quench and vibrations of the glass with PET-MAD, 6 runs (100 atoms): 1,040 to 2,305 s each on 4 vCPUs (AMD EPYC, Intel Xeon).", "r²SCAN relaxation of the glass in our DFT code, 6 runs (100 atoms): 101 to 878 s each on 16 vCPUs (AMD EPYC, Intel Xeon).", "levels of the glass in our DFT code, once with HSE06 and twice with dielectric-dependent PBE0, 6 runs (100 atoms): 205 to 472 s each on 16 vCPUs (AMD EPYC, Intel Xeon).", "melt and quench of the film with PET-MAD, 16 runs (127 atoms): 1,389 to 2,762 s each on 4 vCPUs (AMD EPYC).", "relaxation of the sheet on the film with PET-MAD and D3, 16 runs (163 atoms): 374 to 580 s each on 4 vCPUs (AMD EPYC, Intel Xeon).", "r²SCAN+rVV10 relaxation of the stack in our DFT code, 16 runs (163 atoms): 100 to 180 s each on 16 vCPUs (AMD EPYC)."]}